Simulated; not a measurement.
{"formula": "CrSnVO6", "space_group": "P4_2nm", "property": "refractive index and optical absorption", "method": {"name": "r²SCAN+U by independent particles, moved to HSE06's gap, without excitons, local fields, phonons or spin–orbit coupling", "program": "dft", "known_error": "We have no test on magnets, and in our tests on 54 other crystals with direct gaps over 1.2 eV, it missed the refractive index measured below the gap by 3% on average."}, "notes": ["The onsets share the error of HSE06's gap. In our tests on 44 magnetic insulators of 3d metals, HSE06 missed the measured gap, mostly an edge of absorption, by 0.7 eV on average, and was usually too wide.", "The remaining notes are on the crystal's structure and ground state.", "In our tests on oxides, the gap in r²SCAN with a U missed measured ones by 0.5 eV on average, and was about as often too wide as too narrow.", "r²SCAN+U can choose the wrong magnetic order, or give one to a crystal that really has none."], "caution": "Some of these results are doubtful; see the notes after them.", "values": {"refractive_index_at_long_wavelengths": 2.6, "electronic_permittivity": 6.73, "refractive_index_at_589_nm": 2.96, "refractive_index_at_589_nm_by_polarisation": {"across c": 2.88, "along c": 3.14}, "birefringence_at_long_wavelengths": 0.125, "birefringence_at_589_nm": 0.258, "abbe_number": null, "onset_of_direct_absorption_at_1_per_μm_eV": 1.96, "onset_above_band_gap_eV": 0.09, "onset_of_direct_absorption_at_10_per_μm_eV": 2.35, "direct_absorption_at_589_nm_per_μm": 4.7, "efficiency_of_an_ideal_solar_cell_0.5_μm_thick_by_direct_absorption_percent": 22.4}, "structure": {"cell": {"a": 4.593, "c": 8.989}, "sites": [["Cr", "2a", 0, 0, 0], ["Sn", "2a", 0, 0, 0.3316], ["V", "2a", 0, 0, 0.6664], ["O", "4c", 0.1848, 0.1848, 0.8247], ["O", "4c", 0.1958, 0.1958, 0.512], ["O", "4c", 0.2062, 0.2062, 0.1607]], "relaxed_in": "r²SCAN+U (U = 1 eV on Cr and 1 eV on V)", "starting_structure": "a calculated one from the Alexandria database"}, "ground_state": {"method": "r²SCAN+U", "program": "dft", "energy_above_hull_meV_per_atom": 92, "magnetic_order": "antiferromagnetic"}, "notes_on_the_results": {"notes": ["Every transition is moved up by 1.08 eV, which makes the least direct gap 1.87 eV, as in HSE06. That is also its band gap.", "The transition across r²SCAN+U's least direct gap is forbidden or nearly so: its Kane energy 2|p|²/m is under 0.01 eV. No transition at that point up to 3.0 eV higher has a mean Kane energy of 1 eV.", "Some polarisation reaches 1 per μm at 1.95 eV, and at 2.09 eV all of them do, a spread of 0.14 eV. By axis, it is first reached at 1.95 eV across c and 2.09 eV along c.", "Up to 9 eV, the mean ε₂, smoothed, has peaks of 6.9 at 2.9 eV, 7.8 at 4.1 eV and 7.6 at 7.5 eV.", "Light of 589 nm lies above the direct gap, so the index there is the real part of a complex one, which we haven't tested and which can change fast with the wavelength. The mean index rises by 0.3183 from 656 to 486 nm, for an Abbe number of 6.2, which doesn't count, since the crystal absorbs at or near those wavelengths.", "Sunlight (AM1.5G) offers 17.6 mA/cm² above the band gap of 1.87 eV, of which a film 500 nm thick on a mirror, with no reflection at its front, absorbs 15.5. With only the radiative loss of a perfect absorber with that gap, a film's efficiency would be 22.4%. That is as uncertain as the absorption near the edge.", "The shift exceeds the gap that it corrects, so the strength of the absorption near the edge is uncertain. Where that absorption is strong, the index is uncertain too, even at long wavelengths. In a magnet one shift for all transitions is crude, and those within an ion's own shell, which colour many such crystals, are missing."]}, "run_times": {"this_property": ["HSE06 single point with band energies (36 atoms, 32 k-points, bands at 2 k-points, spin-polarised): 2.0 min on 32 vCPUs (AMD EPYC).", "r²SCAN+U single point with independent-particle optics, 2 runs (36 atoms, 128 k-points, spin-polarised): 68 s (1 k-point for the optics, 84 empty bands) and 25 min (130 empty bands) on 16 vCPUs (AMD EPYC).", "Together these used 7.9 vCPU-hours."]}}